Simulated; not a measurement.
{"formula": "HoFeO3", "space_group": "Pnma", "property": "the electronic and static permittivities, Born charges and optical vibrations at Γ", "method": {"name": "the dielectric response, starting from the crystal as relaxed in PBEsol", "program": "our DFT code", "run_in": "PBEsol", "as_run": ["Our DFT code calculated the response to a field and the vibrations at Γ by perturbation theory in PBEsol, for the relaxed crystal, in its magnetic order. The k-mesh may be coarse for the vibrations. It wasn't refined further, since a small error in their forces would change the static permittivity by under 4%."], "by_quantity": ["birefringence: PBEsol, of the electrons alone, at long wavelengths; in size", "refractive index: PBEsol, of the electrons alone, at long wavelengths"], "in_general": "Perturbation theory gives the electronic permittivity and, except in most magnets, the Born charges. Where it can't take the ground state's functional, another stands in. Harmonic vibrations give the ions' part. Against measurements, r²SCAN's electronic permittivity was typically 5% off (HSE06's 2%), at worst 31% high or 66% low, and the top frequency 3%. Across 120 crystals, r²SCAN's static permittivity was typically 4% off below 20, and 21% above. Our DFT code gives the electrons' response and force constants. A repeat uses VASP. Our own scripts take slopes where runs give only forces or Berry phases, impose symmetry and sum rules, find the modes, and apply Gonze and Lee's formulas.", "caveats": ["In our tests r²SCAN's ε∞ was 7% above measurement in GaAs, but 29% in Cu₂O, whose band edge has d states.", "Our PAW files hold the 4f electrons of Ho in the core, as those of a trivalent ion, so its 4f moments and levels are left out unless a method treats that shell by name."]}, "caution": "Some of these results are doubtful; see the notes after them.", "structure": {"cell": {"a": 5.592, "b": 7.483, "c": 5.178}, "sites": [["Ho", "4c", 0.0761, 0.25, 0.4776], ["Fe", "4a", 0, 0, 0], ["O", "4c", 0.4596, 0.25, 0.6154], ["O", "8d", 0.1926, 0.5583, 0.6903]], "relaxed_in": "PBEsol", "starting_structure": "a measured one from the Crystallography Open Database"}, "values": {"electronic_permittivity": 15.71, "static_permittivity": 56.8, "refractive_index": 3.964, "birefringence": 0.401, "lowest_optical_vibration_at_Γ_in_cm⁻¹": 67, "highest_vibration_at_Γ_without_the_longitudinal_shift_in_cm⁻¹": 560, "highest_vibration_at_Γ_with_the_longitudinal_shift_in_cm⁻¹": 560}, "notes_on_the_results": {"notes": ["Our DFT code calculated the response to a field and the vibrations at Γ by perturbation theory in PBEsol, for the relaxed crystal, in its magnetic order. The k-mesh may be coarse for the vibrations. It wasn't refined further, since a small error in their forces would change the static permittivity by under 4%.", "Electronic permittivity ε∞, with the ions held: 16.50 along a, 16.89 along b and 13.75 along c, with a mean of 15.71. Well below the gap and above the vibrations, the mean gives a refractive index of 3.964, and the birefringence is 0.401. In PBEsol, whose gaps are usually too narrow, the least direct gap is only 0.33 eV, so the index and the figures that follow from it may be too large. In our tests r²SCAN's ε∞ was 7% above measurement in GaAs, but 29% in Cu₂O, whose band edge has d states.", "Born charges in e, as means over directions: Ho +3.87 (principal values +3.60, +3.70 and +4.32), Fe +5.45 (principal values +4.92, +5.53 and +5.90), O1 −3.12 (principal values −4.13, −3.01 and −2.23), O2 −3.10 (principal values −4.17, −2.63 and −2.51).", "Static permittivity, with the ions free and the cell held: 61.5 along a, 61.9 along b and 46.9 along c, with a mean of 56.8. Of the 41.0 that the ions add to the mean, 7.25 comes from the vibration at 150 cm⁻¹ (kinetic energy 59% O and 36% Fe), 6.40 from that at 199 cm⁻¹ (59% Fe and 37% O) and 5.91 from that at 218 cm⁻¹ (66% O, 20% Fe and 14% Ho). The lowest vibration that adds 0.1 or more is at 85 cm⁻¹ (76% Ho and 21% Fe), and adds 0.22. The polar vibrations' mean frequency, weighted by what each adds and taken over inverse squares, is 193 cm⁻¹.", "Optical vibrations at Γ, without the longitudinal shift, run from 67 to 560 cm⁻¹, and number 57. The lowest one's kinetic energy is 76% Ho, 14% O and 10% Fe, and the highest one's 100% O. With the field that a long polar wave brings, the polar vibrations reach 556 cm⁻¹ at most, so the highest frequency is still the 560 of one that isn't polar."], "on_the_method": {"caveats": ["In PBEsol, whose gaps are usually too narrow, the least direct gap is only 0.33 eV, so the index and the figures that follow from it may be too large."]}}, "run_times": {"this_calculation": ["Our DFT code, PBEsol DFPT Γ-point phonons, permittivity and Born charges with their ground state (20 atoms, 200 k-points, 1,680-point k-mesh for the field's response in a reduced basis, spin-polarised): 22 min on 32 vCPUs (Intel Xeon)."]}}